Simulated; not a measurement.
{"formula": "NaCrCl4", "space_group": "C2/c", "property": "magnetocrystalline anisotropy and orbital moments", "method": {"name": "r²SCAN with spin–orbit coupling, in the projected form, by second variation", "program": "dft", "known_error": "On insulators with first-row d³ or high-spin d⁵ ions in our tests, it missed the measured anisotropy by up to 0.35 meV per magnetic atom. On eight of those in the DFT code, second variation missed by up to 0.13 meV, which was half of that crystal's measured value, and gave the wrong sign for one with a tiny anisotropy. r²SCAN has no unique form for spins that can tilt. On 60 random magnets with small cells, in the DFT code but with older PAW data and coarser k-meshes, the spin–orbit part in its multicollinear form, which we trust less, differed from the projected form's by a median of 21%, and had the other sign for 6. In the projected form, second variation came within 10% of self-consistent runs for 56 of the 58 of those that had both."}, "notes": ["These values belong to the calculated collinear order, which may well not be the real one, and another order would have others.", "The anisotropy is for 0 K, and includes the dipolar energy. We haven't tested the orbital moments against measurements.", "The remaining notes are on the crystal's structure and ground state.", "In our tests on five chlorides and bromides, the gap in r²SCAN with a U was up to 1.5 eV too narrow.", "r²SCAN+U+rVV10 can choose the wrong magnetic order, or give one to a crystal that really has none."], "caution": "Some of these results are doubtful; see the notes after them.", "structure": {"cell": {"a": 7.078, "b": 15.073, "c": 6.087, "beta": 119.2}, "sites": [["Na", "4e", 0, 0.203, 0.25], ["Cr", "4e", 0, 0.9401, 0.25], ["Cl", "8f", 0.2136, 0.0524, 0.1951], ["Cl", "8f", 0.2304, 0.167, 0.743]], "relaxed_in": "r²SCAN+U+rVV10 (U = 1 eV on Cr)", "starting_structure": "a calculated one from the Alexandria database"}, "values": {"anisotropy_constant_MJ_per_m3": 0.013, "anisotropy_energy_meV_per_magnetic_atom": 0.011, "easy_axis": "[0.24 0 1]", "hard_axis": "[1 0 0.28]", "direction_is_clear_of_the_known_error": false, "spin_magnetisation_T": 0.25, "orbital_moments_μB": {"spins along [0.24 0 1]": {"Cr": -0.015}, "spins along b": {"Cr": -0.017}}}, "ground_state": {"method": "r²SCAN+U+rVV10", "program": "dft", "energy_above_hull_meV_per_atom": 52, "magnetic_order": "ferromagnetic", "kind_of_order_is_decided_in_this_method": false}, "notes_on_the_results": {"notes": ["Spin–orbit coupling is added to the collinear state by second variation. In r²SCAN the spin moments within atomic spheres are Cr 2.67 μB. This calculation leaves out the U, so its moments and gap differ from the ground state's. Without spin–orbit coupling, and on a rough k-mesh, the gap is about 2.5 eV.", "The easiest direction comes out as [0.24 0 1]. Spins along b cost 0.0113 meV per magnetic atom more, and along [1 0 0.28], the hardest, 0.0135. The barrier between the first two is K = 0.0128 MJ/m³. K is less than semilocal functionals usually miss by in an insulator, so which direction is easier isn't settled.", "In meV per magnetic atom, the energy along b less that along [0.24 0 1] is made of −0.0034 from spin–orbit coupling in second variation and +0.0147 from the dipolar fields between the atoms (without a sample's shape). Half the change in each element's spin–orbit energy is Na +0.0000, Cr −0.0072, Cl +0.0035. That splits what two elements cause together equally between them, and would add up to the first part if second order were exact.", "Orbital moments are means over a site's atoms, projected on orthogonalised (Löwdin) atomic orbitals, in second variation, and positive where parallel to the atom's spin.", "The anisotropy field 2|K|/M would be 0.131 T and the hardness 0.51, but no field, magnetic hardness or energy product is given as a value, since K's sign isn't settled.", "The dipolar part is summed over the spin density of the run without spin–orbit coupling. It leaves out each atom's field on itself, taking an atom to be all the points that lie nearest to it. With touching spheres as the atoms, it would be +0.0150 meV per magnetic atom, in place of +0.0147.", "In its projected form, r²SCAN sees the spin density only along the direction that is being tested, so a tilt of the spins away from that direction has no exchange field.", "The finest k-mesh has 320 points, with a smearing of 0.05 eV. The directions are compared by their free energies at that smearing. The PAW data and the cutoff, of 528 eV, are the defaults of the DFT code.", "The remaining notes are on the crystal's structure and ground state.", "The magnetic order is undecided, since the lowest states are too close to rank with confidence.", "The gap depends on the order: in r²SCAN+U+rVV10 and on the same k-points, another state, with opposed spins and no net moment, has a gap that is 0.09 eV wider."]}, "run_times": {"this_property": ["r²SCAN single point (12 atoms, 40 k-points, spin-polarised): 37 s on 4 vCPUs (Intel Xeon).", "NumPy and SciPy, dipolar sum over the spin density: 24 s on 4 vCPUs (Intel Xeon).", "r²SCAN single point with force-theorem magnetic anisotropy, continued from the converged state, 2 runs (12 atoms, 40 k-points, spin-polarised): 1.8 min and 5.0 min (320-point k-mesh for the non-self-consistent bands) on 4 vCPUs (Intel Xeon).", "Together these used 31 vCPU-minutes."]}}